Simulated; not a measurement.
{"material": "amorphous La₀.₅Sc₀.₅O₀.₉₁N₀.₃₉ on GaN", "family": "amorphous insulators on GaN and silicon carbide", "design": {"channel": "GaN", "host": "La", "guest": "Sc", "share": 0.5, "nitrogen": 0.3}, "what": "one periodic stack of amorphous La₀.₅Sc₀.₅O₀.₉₁N₀.₃₉ and GaN(0001), with two interfaces", "formula": "Ga120La23Sc23H18N140O48", "method": "Quenched from the melt with the learned potential PET-MAD, and partly relaxed in r²SCAN with the channel's inner planes held. The barriers use this stack's line-up, HSE06 edges for the channel, and dielectric-dependent PBE0 edges for the vibrating glass. The channel is two mirrored halves, whose backs are capped with hydrogen and face each other across a gap.", "check_against_measurements": {"summary": "Barriers for holes were compared with 18 photoemission values from three groups, mostly of simple oxides on GaN. A change of insulator within one group's values was 0.63 eV off, against 1.03 eV for predicting no change, but among the metal oxides alone it was hardly better than predicting no change. Barriers for electrons failed the same check (1.6 eV off, no better than no change), and oxynitrides, the interface's own dipole and the other properties are unchecked.", "properties": {"barrier for holes": {"bar": "missed, with an error in a change of 0.63 eV, where 0.5 was allowed and predicting no change gives 1.03", "least_change_taken_as_resolved": "0.65 eV"}}, "failed": {"barrier for electrons": "an error in a change of 1.63 eV, against a bar of 0.50 and 1.60 for predicting no change"}}, "known_limit": "Against 12 measured cases on GaN and SiC, ten of this method's conduction edges were within about 0.8 eV, as often high as low. MgO's was about 3 eV too low, and that of an oxide of Al and Ti 1.5 eV too high. So a change in the barrier for electrons between insulators was no better than predicting none.", "caveats": ["By our own rule, a cell is partly crystallised if its cations' strongest Bragg peak is over half a perfect crystal's. Glassy ones have 0.15 to 0.4 of it, and some lie between.", "The hybrid's gaps of these glasses can miss those of real films by about 2 eV either way. Silica's is 9.9 eV against a measured 8.9 (Afanas'ev and Stesmans, 2000), and MgO's barriers on GaN are 2.3 eV for holes and 0.1 for electrons, against a measured 1.2 and 2.8 (Supardan and colleagues, 2019)."], "against_photoemission": "This very pair wasn't compared. In the check's La₂O₃ on GaN, the barrier for holes is 0.97 eV below one group's measured value. Nitrogen moves the valence edge, and this design may miss by another amount.", "quench_ps": 13.8, "partly_crystallised": false, "strongest_bragg_peak_of_the_cations": 0.229, "barriers_ev": {"electrons": 0.618, "holes": -0.176}, "r2scan_gap_at_one_k_point_ev": 1.852, "largest_force_left_ev_angstrom": 0.118, "structure_from_learned_potential": {"lattice_angstrom": [[9.567, 5.524, 0.0], [-9.567, 5.524, 0.0], [0.0, 0.0, 49.099]], "sites_fractional": [["Ga", 0.0043, 0.5015, 0.5711], ["Ga", 0.1707, 0.8348, 0.5712], ["Ga", 0.0052, 0.0037, 0.5695], ["Ga", 0.1706, 0.3354, 0.5736], ["Ga", 0.3354, 0.6676, 0.5714], ["Ga", 0.3362, 0.1689, 0.5737], ["Ga", 0.5013, 0.499, 0.5719], ["Ga", 0.6669, 0.8341, 0.5693], ["Ga", 0.5007, 0.0012, 0.5743], ["Ga", 0.6632, 0.3316, 0.569], ["Ga", 0.8357, 0.6649, 0.5695], ["Ga", 0.8348, 0.1648, 0.5704], ["N", 0.1689, 0.6674, 0.5586], ["N", 0.3357, 0.002, 0.5589], ["N", 0.1705, 0.1711, 0.5588], ["N", 0.334, 0.5006, 0.5588], ["N", 0.5, 0.8346, 0.5585], ["N", 0.4988, 0.333, 0.5576], ["N", 0.6688, 0.6667, 0.5579], ["N", 0.8357, 0.9998, 0.5578], ["N", 0.6675, 0.1653, 0.5584], ["N", 0.836, 0.4983, 0.5582], ["N", 0.0029, 0.8338, 0.5582], ["N", 0.0035, 0.3338, 0.5592], ["Ga", 0.1673, 0.667, 0.5185], ["Ga", 0.3343, 0.001, 0.5192], ["Ga", 0.1684, 0.1684, 0.5189], ["Ga", 0.3331, 0.4997, 0.519], ["Ga", 0.4994, 0.834, 0.5187], ["Ga", 0.4989, 0.3329, 0.5183], ["Ga", 0.6663, 0.6661, 0.5182], ["Ga", 0.8337, 0.0001, 0.518], ["Ga", 0.666, 0.1655, 0.5186], ["Ga", 0.8338, 0.4995, 0.5181], ["Ga", 0.0009, 0.8335, 0.5182], ["Ga", 0.0012, 0.3334, 0.5189], ["N", 0.0, 0.5, 0.5055], ["N", 0.1667, 0.8333, 0.5055], ["N", 0.0, 0.0, 0.5055], ["N", 0.1667, 0.3333, 0.5055], ["N", 0.3333, 0.6667, 0.5055], ["N", 0.3333, 0.1667, 0.5055], ["N", 0.5, 0.5, 0.5055], ["N", 0.6667, 0.8333, 0.5055], ["N", 0.5, 0.0, 0.5055], ["N", 0.6667, 0.3333, 0.5055], ["N", 0.8333, 0.6667, 0.5055], ["N", 0.8333, 0.1667, 0.5055], ["Ga", 0.0, 0.5, 0.4657], ["Ga", 0.1667, 0.8333, 0.4657], ["Ga", 0.0, 0.0, 0.4657], ["Ga", 0.1667, 0.3333, 0.4657], ["Ga", 0.3333, 0.6667, 0.4657], ["Ga", 0.3333, 0.1667, 0.4657], ["Ga", 0.5, 0.5, 0.4657], ["Ga", 0.6667, 0.8333, 0.4657], ["Ga", 0.5, 0.0, 0.4657], ["Ga", 0.6667, 0.3333, 0.4657], ["Ga", 0.8333, 0.6667, 0.4657], ["Ga", 0.8333, 0.1667, 0.4657], ["N", 0.1667, 0.6667, 0.4526], ["N", 0.3333, 1.0, 0.4526], ["N", 0.1667, 0.1667, 0.4526], ["N", 0.3333, 0.5, 0.4526], ["N", 0.5, 0.8333, 0.4526], ["N", 0.5, 0.3333, 0.4526], ["N", 0.6667, 0.6667, 0.4526], ["N", 0.8333, 1.0, 0.4526], ["N", 0.6667, 0.1667, 0.4526], ["N", 0.8333, 0.5, 0.4526], ["N", 0.0, 0.8333, 0.4526], ["N", 1.0, 0.3333, 0.4526], ["Ga", 0.1667, 0.6667, 0.4128], ["Ga", 0.3333, 1.0, 0.4128], ["Ga", 0.1667, 0.1667, 0.4128], ["Ga", 0.3333, 0.5, 0.4128], ["Ga", 0.5, 0.8333, 0.4128], ["Ga", 0.5, 0.3333, 0.4128], ["Ga", 0.6667, 0.6667, 0.4128], ["Ga", 0.8333, 1.0, 0.4128], ["Ga", 0.6667, 0.1667, 0.4128], ["Ga", 0.8333, 0.5, 0.4128], ["Ga", 0.0, 0.8333, 0.4128], ["Ga", 1.0, 0.3333, 0.4128], ["N", 0.0, 0.5, 0.3997], ["N", 0.1667, 0.8333, 0.3997], ["N", 0.0, 0.0, 0.3997], ["N", 0.1667, 0.3333, 0.3997], ["N", 0.3333, 0.6667, 0.3997], ["N", 0.3333, 0.1667, 0.3997], ["N", 0.5, 0.5, 0.3997], ["N", 0.6667, 0.8333, 0.3997], ["N", 0.5, 0.0, 0.3997], ["N", 0.6667, 0.3333, 0.3997], ["N", 0.8333, 0.6667, 0.3997], ["N", 0.8333, 0.1667, 0.3997], ["Ga", 0.0, 0.5, 0.3599], ["Ga", 0.1667, 0.8333, 0.3599], ["Ga", 0.0, 0.0, 0.3599], ["Ga", 0.1667, 0.3333, 0.3599], ["Ga", 0.3333, 0.6667, 0.3599], ["Ga", 0.3333, 0.1667, 0.3599], ["Ga", 0.5, 0.5, 0.3599], ["Ga", 0.6667, 0.8333, 0.3599], ["Ga", 0.5, 0.0, 0.3599], ["Ga", 0.6667, 0.3333, 0.3599], ["Ga", 0.8333, 0.6667, 0.3599], ["Ga", 0.8333, 0.1667, 0.3599], ["N", 0.1667, 0.6667, 0.3468], ["N", 0.3333, 1.0, 0.3468], ["N", 0.1667, 0.1667, 0.3468], ["N", 0.3333, 0.5, 0.3468], ["N", 0.5, 0.8333, 0.3468], ["N", 0.5, 0.3333, 0.3468], ["N", 0.6667, 0.6667, 0.3468], ["N", 0.8333, 1.0, 0.3468], ["N", 0.6667, 0.1667, 0.3468], ["N", 0.8333, 0.5, 0.3468], ["N", 0.0, 0.8333, 0.3468], ["N", 1.0, 0.3333, 0.3468], ["H", 0.3333, 1.0, 0.3261], ["H", 0.1667, 0.1667, 0.3261], ["H", 0.3333, 0.5, 0.3261], ["H", 0.5, 0.8333, 0.3261], ["H", 0.6667, 0.6667, 0.3261], ["H", 0.6667, 0.1667, 0.3261], ["H", 0.8333, 0.5, 0.3261], ["H", 0.0, 0.8333, 0.3261], ["H", 1.0, 0.3333, 0.3261], ["Ga", 0.0015, 0.4966, 0.0013], ["Ga", 0.1645, 0.8276, 0.9984], ["Ga", 0.9956, 0.9975, 0.001], ["Ga", 0.164, 0.3282, 0.0003], ["Ga", 0.3364, 0.6642, 0.9958], ["Ga", 0.3358, 0.1682, 0.0007], ["Ga", 0.4944, 0.4933, 0.9999], ["Ga", 0.6659, 0.8353, 0.011], ["Ga", 0.5012, 0.0003, 0.9988], ["Ga", 0.6685, 0.3301, 0.9995], ["Ga", 0.8315, 0.6643, 0.0004], ["Ga", 0.8323, 0.169, 0.9984], ["N", 0.172, 0.6661, 0.0124], ["N", 0.3323, 0.9974, 0.0121], ["N", 0.1645, 0.1628, 0.0136], ["N", 0.3317, 0.4982, 0.0125], ["N", 0.4957, 0.8306, 0.0132], ["N", 0.5015, 0.3332, 0.0135], ["N", 0.6627, 0.6637, 0.013], ["N", 0.8334, 0.003, 0.014], ["N", 0.6661, 0.1627, 0.0134], ["N", 0.8348, 0.4999, 0.0135], ["N", 0.998, 0.8311, 0.013], ["N", 0.9985, 0.3289, 0.0135], ["Ga", 0.1678, 0.6669, 0.0522], ["Ga", 0.3329, 0.9995, 0.0522], ["Ga", 0.1672, 0.1669, 0.0531], ["Ga", 0.3329, 0.5004, 0.0523], ["Ga", 0.4951, 0.8327, 0.0537], ["Ga", 0.5004, 0.333, 0.053], ["Ga", 0.6663, 0.663, 0.054], ["Ga", 0.8368, 0.0042, 0.0543], ["Ga", 0.6667, 0.1661, 0.0526], ["Ga", 0.8336, 0.4994, 0.0529], ["Ga", 0.0006, 0.833, 0.0527], ["Ga", 0.9999, 0.3328, 0.053], ["N", 0.0, 0.5, 0.0659], ["N", 0.1667, 0.8333, 0.0659], ["N", 0.0, 0.0, 0.0659], ["N", 0.1667, 0.3333, 0.0659], ["N", 0.3333, 0.6667, 0.0659], ["N", 0.3333, 0.1667, 0.0659], ["N", 0.5, 0.5, 0.0659], ["N", 0.6667, 0.8333, 0.0659], ["N", 0.5, 0.0, 0.0659], ["N", 0.6667, 0.3333, 0.0659], ["N", 0.8333, 0.6667, 0.0659], ["N", 0.8333, 0.1667, 0.0659], ["Ga", 0.0, 0.5, 0.1058], ["Ga", 0.1667, 0.8333, 0.1058], ["Ga", 0.0, 0.0, 0.1058], ["Ga", 0.1667, 0.3333, 0.1058], ["Ga", 0.3333, 0.6667, 0.1058], ["Ga", 0.3333, 0.1667, 0.1058], ["Ga", 0.5, 0.5, 0.1058], ["Ga", 0.6667, 0.8333, 0.1058], ["Ga", 0.5, 0.0, 0.1058], ["Ga", 0.6667, 0.3333, 0.1058], ["Ga", 0.8333, 0.6667, 0.1058], ["Ga", 0.8333, 0.1667, 0.1058], ["N", 0.1667, 0.6667, 0.1188], ["N", 0.3333, 1.0, 0.1188], ["N", 0.1667, 0.1667, 0.1188], ["N", 0.3333, 0.5, 0.1188], ["N", 0.5, 0.8333, 0.1188], ["N", 0.5, 0.3333, 0.1188], ["N", 0.6667, 0.6667, 0.1188], ["N", 0.8333, 1.0, 0.1188], ["N", 0.6667, 0.1667, 0.1188], ["N", 0.8333, 0.5, 0.1188], ["N", 0.0, 0.8333, 0.1188], ["N", 1.0, 0.3333, 0.1188], ["Ga", 0.1667, 0.6667, 0.1587], ["Ga", 0.3333, 1.0, 0.1587], ["Ga", 0.1667, 0.1667, 0.1587], ["Ga", 0.3333, 0.5, 0.1587], ["Ga", 0.5, 0.8333, 0.1587], ["Ga", 0.5, 0.3333, 0.1587], ["Ga", 0.6667, 0.6667, 0.1587], ["Ga", 0.8333, 1.0, 0.1587], ["Ga", 0.6667, 0.1667, 0.1587], ["Ga", 0.8333, 0.5, 0.1587], ["Ga", 0.0, 0.8333, 0.1587], ["Ga", 1.0, 0.3333, 0.1587], ["N", 0.0, 0.5, 0.1717], ["N", 0.1667, 0.8333, 0.1717], ["N", 0.0, 0.0, 0.1717], ["N", 0.1667, 0.3333, 0.1717], ["N", 0.3333, 0.6667, 0.1717], ["N", 0.3333, 0.1667, 0.1717], ["N", 0.5, 0.5, 0.1717], ["N", 0.6667, 0.8333, 0.1717], ["N", 0.5, 0.0, 0.1717], ["N", 0.6667, 0.3333, 0.1717], ["N", 0.8333, 0.6667, 0.1717], ["N", 0.8333, 0.1667, 0.1717], ["Ga", 0.0, 0.5, 0.2116], ["Ga", 0.1667, 0.8333, 0.2116], ["Ga", 0.0, 0.0, 0.2116], ["Ga", 0.1667, 0.3333, 0.2116], ["Ga", 0.3333, 0.6667, 0.2116], ["Ga", 0.3333, 0.1667, 0.2116], ["Ga", 0.5, 0.5, 0.2116], ["Ga", 0.6667, 0.8333, 0.2116], ["Ga", 0.5, 0.0, 0.2116], ["Ga", 0.6667, 0.3333, 0.2116], ["Ga", 0.8333, 0.6667, 0.2116], ["Ga", 0.8333, 0.1667, 0.2116], ["N", 0.1667, 0.6667, 0.2246], ["N", 0.3333, 1.0, 0.2246], ["N", 0.1667, 0.1667, 0.2246], ["N", 0.3333, 0.5, 0.2246], ["N", 0.5, 0.8333, 0.2246], ["N", 0.5, 0.3333, 0.2246], ["N", 0.6667, 0.6667, 0.2246], ["N", 0.8333, 1.0, 0.2246], ["N", 0.6667, 0.1667, 0.2246], ["N", 0.8333, 0.5, 0.2246], ["N", 0.0, 0.8333, 0.2246], ["N", 1.0, 0.3333, 0.2246], ["H", 0.3333, 1.0, 0.2454], ["H", 0.1667, 0.1667, 0.2454], ["H", 0.3333, 0.5, 0.2454], ["H", 0.5, 0.8333, 0.2454], ["H", 0.6667, 0.6667, 0.2454], ["H", 0.6667, 0.1667, 0.2454], ["H", 0.8333, 0.5, 0.2454], ["H", 0.0, 0.8333, 0.2454], ["H", 1.0, 0.3333, 0.2454], ["O", 0.6273, 0.6762, 0.9056], ["La", 0.3298, 0.838, 0.9322], ["Sc", 0.1798, 0.5006, 0.9417], ["O", 0.1676, 0.8258, 0.6097], ["Sc", 0.6549, 0.4629, 0.9438], ["O", 0.1101, 0.621, 0.9151], ["O", 0.6543, 0.6257, 0.8404], ["La", 0.9903, 0.3461, 0.8223], ["O", 0.3607, 0.5203, 0.6593], ["O", 0.7695, 0.3302, 0.8282], ["O", 0.9821, 0.9987, 0.9631], ["O", 0.1685, 0.8407, 0.7276], ["La", 0.8323, 0.5671, 0.8193], ["O", 0.2314, 0.0062, 0.8559], ["Sc", 0.3645, 0.1393, 0.8916], ["N", 0.8368, 0.4915, 0.6579], ["O", 0.8383, 0.1639, 0.6087], ["La", 0.3493, 0.8649, 0.8514], ["Sc", 0.947, 0.5052, 0.8868], ["O", 0.0079, 0.5007, 0.61], ["O", 0.8698, 0.1382, 0.7962], ["O", 0.8413, 0.1633, 0.9612], ["La", 0.4591, 0.2656, 0.7628], ["Sc", 0.6459, 0.1991, 0.8581], ["O", 0.0762, 0.4815, 0.861], ["N", 0.1712, 0.673, 0.6577], ["Sc", 0.3402, 0.8406, 0.6361], ["La", 0.3086, 0.216, 0.8279], ["O", 0.6621, 0.3366, 0.6075], ["O", 0.2452, 0.0799, 0.787], ["O", 0.7345, 0.9637, 0.9167], ["La", 0.6587, 0.8675, 0.8742], ["Sc", 0.8223, 0.8022, 0.679], ["O", 0.6776, 0.6749, 0.6516], ["O", 0.166, 0.3274, 0.9626], ["N", 0.6861, 0.4643, 0.7528], ["Sc", 0.1761, 0.989, 0.6293], ["O", 0.8849, 0.9511, 0.8553], ["O", 0.519, 0.3505, 0.6559], ["O", 0.8083, 0.9524, 0.6583], ["O", 0.8425, 0.6621, 0.6081], ["La", 0.6635, 0.1624, 0.9319], ["N", 0.9114, 0.636, 0.8622], ["O", 0.8182, 0.5353, 0.9156], ["O", 0.807, 0.6541, 0.9627], ["N", 0.1569, 0.0615, 0.911], ["O", 0.2031, 0.2124, 0.6689], ["La", 0.1766, 0.8533, 0.776], ["La", 0.9789, 0.1471, 0.9291], ["O", 0.175, 0.344, 0.6127], ["La", 0.4929, 0.7071, 0.6934], ["N", 0.22, 0.3952, 0.9106], ["La", 0.4766, 0.6049, 0.816], ["La", 0.642, 0.4399, 0.7], ["Sc", 0.5086, 0.6686, 0.6276], ["N", 0.1449, 0.8198, 0.9596], ["O", 0.7871, 0.2904, 0.8879], ["Sc", 0.8193, 0.3291, 0.624], ["Sc", 0.0007, 0.6665, 0.6374], ["O", 0.3203, 0.1767, 0.9632], ["La", 0.1078, 0.6315, 0.7017], ["La", 0.2544, 0.0494, 0.6954], ["N", 0.709, 0.1854, 0.6551], ["Sc", 0.1708, 0.5155, 0.6346], ["N", 0.6725, 0.3209, 0.9623], ["La", 0.0199, 0.8798, 0.8776], ["La", 0.624, 0.7545, 0.9461], ["O", 0.9878, 0.5077, 0.7927], ["La", 0.5979, 0.9922, 0.7946], ["Sc", 0.9751, 0.6304, 0.9451], ["O", 0.8732, 0.4221, 0.7162], ["O", 0.2398, 0.3782, 0.8387], ["Sc", 0.2205, 0.3903, 0.6868], ["N", 0.5044, 0.0021, 0.6124], ["N", 0.05, 0.3666, 0.6683], ["O", 0.5012, 0.4962, 0.9612], ["O", 0.0072, 0.9995, 0.6079], ["N", 0.5906, 0.0018, 0.843], ["N", 0.5059, 0.503, 0.6099], ["La", 0.7458, 0.6925, 0.756], ["O", 0.3492, 0.8528, 0.8032], ["O", 0.5078, 0.9815, 0.9617], ["Sc", 0.4989, 0.163, 0.6354], ["O", 0.9418, 0.7799, 0.789], ["O", 0.454, 0.4013, 0.7994], ["N", 0.6828, 0.6815, 0.7099], ["O", 0.5965, 0.1629, 0.7672], ["Sc", 0.6704, 0.501, 0.6315], ["Sc", 0.2475, 0.486, 0.8732], ["N", 0.4491, 0.0171, 0.896], ["N", 0.365, 0.6674, 0.9567], ["Sc", 0.334, 0.3373, 0.9378], ["O", 0.4081, 0.6825, 0.8606], ["O", 0.6728, 0.8381, 0.6078], ["N", 0.3332, 0.1711, 0.612], ["O", 0.505, 0.8243, 0.6549], ["O", 0.4901, 0.335, 0.9143], ["O", 0.4249, 0.2586, 0.7159], ["Sc", 0.6628, 0.0026, 0.6343], ["La", 0.647, 0.5093, 0.8803], ["O", 0.4962, 0.2661, 0.8587], ["Sc", 0.8419, 0.8305, 0.624], ["Sc", 0.3532, 0.3402, 0.6327], ["La", 0.8797, 0.9427, 0.8082], ["N", 0.657, 0.7976, 0.7889], ["O", 0.0159, 0.4974, 0.9638], ["Sc", 0.8552, 0.3375, 0.6794], ["Sc", 0.155, 0.0042, 0.9498], ["La", 0.9993, 0.1591, 0.6428], ["N", 0.3301, 0.0052, 0.6573], ["La", 0.8179, 0.3545, 0.7607], ["N", 0.9942, 0.8438, 0.6561], ["O", 0.3351, 0.6665, 0.6103], ["O", 0.2758, 0.5599, 0.7116]]}, "structure_after_r2scan": {"lattice_angstrom": [[9.567, 5.524, 0.0], [-9.567, 5.524, 0.0], [0.0, 0.0, 49.099]], "sites_fractional": [["Ga", 0.0057, 0.5018, 0.572], ["Ga", 0.1704, 0.8343, 0.5717], ["Ga", 0.0045, 0.003, 0.5698], ["Ga", 0.1704, 0.3354, 0.5735], ["Ga", 0.3355, 0.6665, 0.5722], ["Ga", 0.3368, 0.168, 0.573], ["Ga", 0.5018, 0.4992, 0.5719], ["Ga", 0.6671, 0.833, 0.5698], ["Ga", 0.5003, 0.0003, 0.574], ["Ga", 0.6637, 0.3312, 0.569], ["Ga", 0.8367, 0.6653, 0.5701], ["Ga", 0.8341, 0.1649, 0.5703], ["N", 0.1695, 0.6674, 0.559], ["N", 0.3348, 0.0002, 0.5586], ["N", 0.1698, 0.1705, 0.5587], ["N", 0.334, 0.5004, 0.5588], ["N", 0.5001, 0.8331, 0.5587], ["N", 0.4999, 0.3334, 0.5574], ["N", 0.6703, 0.6669, 0.558], ["N", 0.8354, 0.9995, 0.5578], ["N", 0.6672, 0.1652, 0.5581], ["N", 0.8373, 0.4988, 0.5585], ["N", 0.0034, 0.8338, 0.5583], ["N", 0.0035, 0.3342, 0.5592], ["Ga", 0.1674, 0.667, 0.5189], ["Ga", 0.3341, 0.0005, 0.5192], ["Ga", 0.1682, 0.1683, 0.519], ["Ga", 0.3332, 0.4999, 0.5191], ["Ga", 0.4993, 0.8337, 0.5189], ["Ga", 0.4991, 0.3331, 0.5183], ["Ga", 0.6667, 0.6662, 0.5184], ["Ga", 0.8336, 0.9999, 0.5182], ["Ga", 0.6659, 0.1655, 0.5186], ["Ga", 0.8342, 0.4998, 0.5185], ["Ga", 0.0009, 0.8335, 0.5185], ["Ga", 0.0013, 0.3338, 0.5191], ["N", 0.0, 0.5, 0.5055], ["N", 0.1667, 0.8333, 0.5055], ["N", 0.0, 0.0, 0.5055], ["N", 0.1667, 0.3333, 0.5055], ["N", 0.3333, 0.6667, 0.5055], ["N", 0.3333, 0.1667, 0.5055], ["N", 0.5, 0.5, 0.5055], ["N", 0.6667, 0.8333, 0.5055], ["N", 0.5, 0.0, 0.5055], ["N", 0.6667, 0.3333, 0.5055], ["N", 0.8333, 0.6667, 0.5055], ["N", 0.8333, 0.1667, 0.5055], ["Ga", 0.0, 0.5, 0.4657], ["Ga", 0.1667, 0.8333, 0.4657], ["Ga", 0.0, 0.0, 0.4657], ["Ga", 0.1667, 0.3333, 0.4657], ["Ga", 0.3333, 0.6667, 0.4657], ["Ga", 0.3333, 0.1667, 0.4657], ["Ga", 0.5, 0.5, 0.4657], ["Ga", 0.6667, 0.8333, 0.4657], ["Ga", 0.5, 0.0, 0.4657], ["Ga", 0.6667, 0.3333, 0.4657], ["Ga", 0.8333, 0.6667, 0.4657], ["Ga", 0.8333, 0.1667, 0.4657], ["N", 0.1667, 0.6667, 0.4526], ["N", 0.3333, 1.0, 0.4526], ["N", 0.1667, 0.1667, 0.4526], ["N", 0.3333, 0.5, 0.4526], ["N", 0.5, 0.8333, 0.4526], ["N", 0.5, 0.3333, 0.4526], ["N", 0.6667, 0.6667, 0.4526], ["N", 0.8333, 1.0, 0.4526], ["N", 0.6667, 0.1667, 0.4526], ["N", 0.8333, 0.5, 0.4526], ["N", 0.0, 0.8333, 0.4526], ["N", 1.0, 0.3333, 0.4526], ["Ga", 0.1667, 0.6667, 0.4128], ["Ga", 0.3333, 1.0, 0.4128], ["Ga", 0.1667, 0.1667, 0.4128], ["Ga", 0.3333, 0.5, 0.4128], ["Ga", 0.5, 0.8333, 0.4128], ["Ga", 0.5, 0.3333, 0.4128], ["Ga", 0.6667, 0.6667, 0.4128], ["Ga", 0.8333, 1.0, 0.4128], ["Ga", 0.6667, 0.1667, 0.4128], ["Ga", 0.8333, 0.5, 0.4128], ["Ga", 0.0, 0.8333, 0.4128], ["Ga", 1.0, 0.3333, 0.4128], ["N", 0.0, 0.5, 0.3997], ["N", 0.1667, 0.8333, 0.3997], ["N", 0.0, 0.0, 0.3997], ["N", 0.1667, 0.3333, 0.3997], ["N", 0.3333, 0.6667, 0.3997], ["N", 0.3333, 0.1667, 0.3997], ["N", 0.5, 0.5, 0.3997], ["N", 0.6667, 0.8333, 0.3997], ["N", 0.5, 0.0, 0.3997], ["N", 0.6667, 0.3333, 0.3997], ["N", 0.8333, 0.6667, 0.3997], ["N", 0.8333, 0.1667, 0.3997], ["Ga", 0.0, 0.5, 0.3599], ["Ga", 0.1667, 0.8333, 0.3599], ["Ga", 0.0, 0.0, 0.3599], ["Ga", 0.1667, 0.3333, 0.3599], ["Ga", 0.3333, 0.6667, 0.3599], ["Ga", 0.3333, 0.1667, 0.3599], ["Ga", 0.5, 0.5, 0.3599], ["Ga", 0.6667, 0.8333, 0.3599], ["Ga", 0.5, 0.0, 0.3599], ["Ga", 0.6667, 0.3333, 0.3599], ["Ga", 0.8333, 0.6667, 0.3599], ["Ga", 0.8333, 0.1667, 0.3599], ["N", 0.1667, 0.6667, 0.3468], ["N", 0.3333, 1.0, 0.3468], ["N", 0.1667, 0.1667, 0.3468], ["N", 0.3333, 0.5, 0.3468], ["N", 0.5, 0.8333, 0.3468], ["N", 0.5, 0.3333, 0.3468], ["N", 0.6667, 0.6667, 0.3468], ["N", 0.8333, 1.0, 0.3468], ["N", 0.6667, 0.1667, 0.3468], ["N", 0.8333, 0.5, 0.3468], ["N", 0.0, 0.8333, 0.3468], ["N", 1.0, 0.3333, 0.3468], ["H", 0.3333, 1.0, 0.3261], ["H", 0.1667, 0.1667, 0.3261], ["H", 0.3333, 0.5, 0.3261], ["H", 0.5, 0.8333, 0.3261], ["H", 0.6667, 0.6667, 0.3261], ["H", 0.6667, 0.1667, 0.3261], ["H", 0.8333, 0.5, 0.3261], ["H", 0.0, 0.8333, 0.3261], ["H", 1.0, 0.3333, 0.3261], ["Ga", 0.998, 0.4985, 0.0009], ["Ga", 0.162, 0.8296, 0.9978], ["Ga", 0.9934, 0.9998, 0.001], ["Ga", 0.1612, 0.3305, 0.0002], ["Ga", 0.332, 0.6647, 0.9953], ["Ga", 0.333, 0.1708, 0.0001], ["Ga", 0.4928, 0.4966, 0.9999], ["Ga", 0.6643, 0.836, 0.0106], ["Ga", 0.4988, 0.0013, 0.9981], ["Ga", 0.6662, 0.3324, 0.9985], ["Ga", 0.8297, 0.6663, 0.0005], ["Ga", 0.8295, 0.1702, 0.9978], ["N", 0.1689, 0.6677, 0.0122], ["N", 0.3308, 0.9998, 0.0116], ["N", 0.1625, 0.1651, 0.0136], ["N", 0.3293, 0.4999, 0.0126], ["N", 0.4941, 0.8318, 0.0127], ["N", 0.4992, 0.3351, 0.0132], ["N", 0.6613, 0.6652, 0.0135], ["N", 0.831, 0.0046, 0.0139], ["N", 0.6635, 0.1644, 0.0128], ["N", 0.8322, 0.5011, 0.0135], ["N", 0.9965, 0.8335, 0.013], ["N", 0.9954, 0.3308, 0.0132], ["Ga", 0.1674, 0.6672, 0.0519], ["Ga", 0.3326, 0.9999, 0.0518], ["Ga", 0.167, 0.1673, 0.0529], ["Ga", 0.3325, 0.5005, 0.0522], ["Ga", 0.4946, 0.8329, 0.0533], ["Ga", 0.5002, 0.3331, 0.0526], ["Ga", 0.6661, 0.6633, 0.0539], ["Ga", 0.8365, 0.0044, 0.054], ["Ga", 0.6664, 0.1665, 0.0521], ["Ga", 0.8332, 0.4993, 0.0527], ["Ga", 0.0005, 0.8332, 0.0526], ["Ga", 0.9994, 0.3331, 0.0526], ["N", 0.0, 0.5, 0.0659], ["N", 0.1667, 0.8333, 0.0659], ["N", 0.0, 0.0, 0.0659], ["N", 0.1667, 0.3333, 0.0659], ["N", 0.3333, 0.6667, 0.0659], ["N", 0.3333, 0.1667, 0.0659], ["N", 0.5, 0.5, 0.0659], ["N", 0.6667, 0.8333, 0.0659], ["N", 0.5, 0.0, 0.0659], ["N", 0.6667, 0.3333, 0.0659], ["N", 0.8333, 0.6667, 0.0659], ["N", 0.8333, 0.1667, 0.0659], ["Ga", 0.0, 0.5, 0.1058], ["Ga", 0.1667, 0.8333, 0.1058], ["Ga", 0.0, 0.0, 0.1058], ["Ga", 0.1667, 0.3333, 0.1058], ["Ga", 0.3333, 0.6667, 0.1058], ["Ga", 0.3333, 0.1667, 0.1058], ["Ga", 0.5, 0.5, 0.1058], ["Ga", 0.6667, 0.8333, 0.1058], ["Ga", 0.5, 0.0, 0.1058], ["Ga", 0.6667, 0.3333, 0.1058], ["Ga", 0.8333, 0.6667, 0.1058], ["Ga", 0.8333, 0.1667, 0.1058], ["N", 0.1667, 0.6667, 0.1188], ["N", 0.3333, 1.0, 0.1188], ["N", 0.1667, 0.1667, 0.1188], ["N", 0.3333, 0.5, 0.1188], ["N", 0.5, 0.8333, 0.1188], ["N", 0.5, 0.3333, 0.1188], ["N", 0.6667, 0.6667, 0.1188], ["N", 0.8333, 1.0, 0.1188], ["N", 0.6667, 0.1667, 0.1188], ["N", 0.8333, 0.5, 0.1188], ["N", 0.0, 0.8333, 0.1188], ["N", 1.0, 0.3333, 0.1188], ["Ga", 0.1667, 0.6667, 0.1587], ["Ga", 0.3333, 1.0, 0.1587], ["Ga", 0.1667, 0.1667, 0.1587], ["Ga", 0.3333, 0.5, 0.1587], ["Ga", 0.5, 0.8333, 0.1587], ["Ga", 0.5, 0.3333, 0.1587], ["Ga", 0.6667, 0.6667, 0.1587], ["Ga", 0.8333, 1.0, 0.1587], ["Ga", 0.6667, 0.1667, 0.1587], ["Ga", 0.8333, 0.5, 0.1587], ["Ga", 0.0, 0.8333, 0.1587], ["Ga", 1.0, 0.3333, 0.1587], ["N", 0.0, 0.5, 0.1717], ["N", 0.1667, 0.8333, 0.1717], ["N", 0.0, 0.0, 0.1717], ["N", 0.1667, 0.3333, 0.1717], ["N", 0.3333, 0.6667, 0.1717], ["N", 0.3333, 0.1667, 0.1717], ["N", 0.5, 0.5, 0.1717], ["N", 0.6667, 0.8333, 0.1717], ["N", 0.5, 0.0, 0.1717], ["N", 0.6667, 0.3333, 0.1717], ["N", 0.8333, 0.6667, 0.1717], ["N", 0.8333, 0.1667, 0.1717], ["Ga", 0.0, 0.5, 0.2116], ["Ga", 0.1667, 0.8333, 0.2116], ["Ga", 0.0, 0.0, 0.2116], ["Ga", 0.1667, 0.3333, 0.2116], ["Ga", 0.3333, 0.6667, 0.2116], ["Ga", 0.3333, 0.1667, 0.2116], ["Ga", 0.5, 0.5, 0.2116], ["Ga", 0.6667, 0.8333, 0.2116], ["Ga", 0.5, 0.0, 0.2116], ["Ga", 0.6667, 0.3333, 0.2116], ["Ga", 0.8333, 0.6667, 0.2116], ["Ga", 0.8333, 0.1667, 0.2116], ["N", 0.1667, 0.6667, 0.2246], ["N", 0.3333, 1.0, 0.2246], ["N", 0.1667, 0.1667, 0.2246], ["N", 0.3333, 0.5, 0.2246], ["N", 0.5, 0.8333, 0.2246], ["N", 0.5, 0.3333, 0.2246], ["N", 0.6667, 0.6667, 0.2246], ["N", 0.8333, 1.0, 0.2246], ["N", 0.6667, 0.1667, 0.2246], ["N", 0.8333, 0.5, 0.2246], ["N", 0.0, 0.8333, 0.2246], ["N", 1.0, 0.3333, 0.2246], ["H", 0.3333, 1.0, 0.2454], ["H", 0.1667, 0.1667, 0.2454], ["H", 0.3333, 0.5, 0.2454], ["H", 0.5, 0.8333, 0.2454], ["H", 0.6667, 0.6667, 0.2454], ["H", 0.6667, 0.1667, 0.2454], ["H", 0.8333, 0.5, 0.2454], ["H", 0.0, 0.8333, 0.2454], ["H", 1.0, 0.3333, 0.2454], ["O", 0.6031, 0.6794, 0.9046], ["La", 0.3199, 0.8402, 0.9309], ["Sc", 0.1668, 0.5034, 0.9411], ["O", 0.1658, 0.8271, 0.6102], ["Sc", 0.649, 0.4726, 0.9436], ["O", 0.0963, 0.6207, 0.9137], ["O", 0.6137, 0.6264, 0.8418], ["La", 0.954, 0.3591, 0.8195], ["O", 0.3606, 0.5164, 0.6597], ["O", 0.7336, 0.3353, 0.8267], ["O", 0.9759, 0.0025, 0.9633], ["O", 0.164, 0.8347, 0.7274], ["La", 0.7978, 0.5764, 0.8185], ["O", 0.2084, 0.0207, 0.8552], ["Sc", 0.339, 0.1453, 0.8909], ["N", 0.8373, 0.4869, 0.6568], ["O", 0.8338, 0.1638, 0.6081], ["La", 0.3201, 0.8696, 0.8516], ["Sc", 0.9257, 0.5132, 0.8856], ["O", 0.0119, 0.5014, 0.6109], ["O", 0.831, 0.1569, 0.7919], ["O", 0.8292, 0.1627, 0.9606], ["La", 0.4067, 0.2687, 0.7573], ["Sc", 0.6145, 0.2034, 0.8574], ["O", 0.0341, 0.4511, 0.8618], ["N", 0.1739, 0.6735, 0.6595], ["Sc", 0.3371, 0.839, 0.6355], ["La", 0.2906, 0.2259, 0.8254], ["O", 0.6632, 0.336, 0.6072], ["O", 0.2036, 0.0811, 0.7854], ["O", 0.7225, 0.9718, 0.9135], ["La", 0.6351, 0.866, 0.871], ["Sc", 0.8142, 0.8091, 0.6803], ["O", 0.6823, 0.6703, 0.6526], ["O", 0.1585, 0.3341, 0.9627], ["N", 0.6365, 0.449, 0.7458], ["Sc", 0.175, 0.9956, 0.6291], ["O", 0.8595, 0.9512, 0.8507], ["O", 0.517, 0.3467, 0.6548], ["O", 0.8036, 0.9516, 0.6576], ["O", 0.8453, 0.6644, 0.6087], ["La", 0.6503, 0.1661, 0.9305], ["N", 0.9034, 0.6475, 0.859], ["O", 0.8098, 0.5574, 0.9144], ["O", 0.8043, 0.656, 0.9633], ["N", 0.1349, 0.0605, 0.9109], ["O", 0.1981, 0.1978, 0.6627], ["La", 0.1365, 0.8492, 0.7753], ["La", 0.9712, 0.15, 0.9286], ["O", 0.1756, 0.3445, 0.6122], ["La", 0.4731, 0.7218, 0.6949], ["N", 0.2062, 0.3958, 0.9105], ["La", 0.438, 0.6106, 0.8165], ["La", 0.6202, 0.4559, 0.6977], ["Sc", 0.5079, 0.6659, 0.6293], ["N", 0.1396, 0.8232, 0.959], ["O", 0.7482, 0.3092, 0.8873], ["Sc", 0.8212, 0.3329, 0.6245], ["Sc", 0.0025, 0.6674, 0.6389], ["O", 0.3107, 0.1823, 0.963], ["La", 0.0991, 0.6148, 0.7034], ["La", 0.2218, 0.0243, 0.6925], ["N", 0.7084, 0.183, 0.6549], ["Sc", 0.1736, 0.5133, 0.6374], ["N", 0.6666, 0.3281, 0.9612], ["La", 0.9948, 0.8876, 0.8755], ["La", 0.6087, 0.7658, 0.9444], ["O", 0.9477, 0.5204, 0.7904], ["La", 0.557, 0.9988, 0.7938], ["Sc", 0.967, 0.6361, 0.9444], ["O", 0.8592, 0.4175, 0.7164], ["O", 0.23, 0.3897, 0.8378], ["Sc", 0.2371, 0.3771, 0.6888], ["N", 0.5017, 0.0003, 0.612], ["N", 0.0522, 0.3636, 0.6707], ["O", 0.4971, 0.5037, 0.9617], ["O", 0.0052, 0.9968, 0.6081], ["N", 0.5588, 0.0043, 0.8421], ["N", 0.5078, 0.5046, 0.6098], ["La", 0.6771, 0.6698, 0.7582], ["O", 0.3088, 0.8515, 0.803], ["O", 0.5015, 0.981, 0.9608], ["Sc", 0.4988, 0.162, 0.6354], ["O", 0.8934, 0.7801, 0.7849], ["O", 0.4284, 0.4215, 0.7932], ["N", 0.6654, 0.7001, 0.7109], ["O", 0.5427, 0.1611, 0.764], ["Sc", 0.6713, 0.4998, 0.6309], ["Sc", 0.2182, 0.4833, 0.8731], ["N", 0.4253, 0.025, 0.8957], ["N", 0.3536, 0.6675, 0.9563], ["Sc", 0.3272, 0.3485, 0.9386], ["O", 0.3713, 0.6843, 0.861], ["O", 0.6723, 0.8344, 0.6081], ["N", 0.3362, 0.1694, 0.611], ["O", 0.5026, 0.8253, 0.6543], ["O", 0.4763, 0.3419, 0.9144], ["O", 0.3525, 0.2944, 0.7116], ["Sc", 0.6615, 0.0017, 0.6338], ["La", 0.6217, 0.5077, 0.8802], ["O", 0.4707, 0.2743, 0.8577], ["Sc", 0.8412, 0.8301, 0.6255], ["Sc", 0.3497, 0.3358, 0.6317], ["La", 0.854, 0.9625, 0.8033], ["N", 0.6235, 0.8143, 0.7899], ["O", 0.006, 0.5016, 0.9635], ["Sc", 0.8499, 0.3336, 0.68], ["Sc", 0.1464, 0.0077, 0.9493], ["La", 0.9952, 0.1645, 0.6424], ["N", 0.3288, 0.0042, 0.6574], ["La", 0.7702, 0.3495, 0.7592], ["N", 0.996, 0.8493, 0.6586], ["O", 0.3351, 0.6644, 0.6109], ["O", 0.2715, 0.5489, 0.7124]]}, "definitions": "The barrier for holes is the channel's valence edge less the insulator's, and that for electrons is the insulator's conduction edge less the channel's. By our own rule, the glass's valence edge passes over one filled level for every 20 anions, which in oxides usually puts it 0.2 to 0.7 eV under the highest, and with nitrogen can put it further. Its conduction edge passes over up to as many empty levels that are spread over fewer than ten atoms.", "run_times": ["r²SCAN and HSE06 on the channel's crystal (4 atoms): 11 s on 16 vCPUs (Intel Xeon).", "melt, quench and vibrations of the glass with PET-MAD, 6 runs (97 atoms): 1,672 to 2,139 s each on 4 vCPUs (AMD EPYC).", "r²SCAN relaxation of the glass in the DFT code, 6 runs (97 atoms): 268 to 889 s each on 16 vCPUs (AMD EPYC).", "levels of the glass in the DFT code, once with HSE06 and twice with dielectric-dependent PBE0, 6 runs (97 atoms): 283 to 752 s each on 16 vCPUs (AMD EPYC).", "melt and quench of the insulator on the channel with PET-MAD, 10 runs (282 atoms): 1,044 to 1,842 s each on 16 vCPUs (AMD EPYC, Intel Xeon).", "r²SCAN relaxation of the stack in the DFT code, 10 runs (372 atoms): 539 to 1,372 s each on 16 vCPUs (AMD EPYC, Intel Xeon)."]}